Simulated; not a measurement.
{"formula": "C15H17NO3", "space_group": "P2_1", "property": "band gap under pressure", "method": {"name": "r²SCAN+rVV10, from cells of slightly less and more volume with the shape and atoms relaxed, at 0 K", "program": "dft", "known_error": "In our tests of r²SCAN on nine mostly stiff crystals without moments, the gap's dE/d ln V was on average 1.0 eV from the measured one and its dE/dP 7 meV per GPa, though a soft crystal's error per GPa can be many times that."}, "notes": ["Its molecules, chains or layers are only weakly bound to one another, so the modulus, and any slope per GPa, is rough.", "The remaining notes are on the crystal's structure and ground state.", "In a crystal of molecules, the gap in r²SCAN+rVV10 was typically 35 to 45% narrower than by G₀W₀ in our tests."], "caution": "Some of these results are doubtful; see the notes after them.", "values": {"gap_slope_with_pressure_meV_per_GPa": -45.5, "gap_slope_with_log_volume_eV": 0.49, "least_direct_gap_slope_with_log_volume_eV": 0.3, "hydrostatic_bulk_modulus_GPa": 10.7}, "structure": {"cell": {"a": 9.989, "b": 5.912, "c": 11.244, "beta": 104.5}, "sites": [["C", "2a", 0.0195, 0, 0.2522], ["C", "2a", 0.0395, 0.2115, 0.3078], ["C", "2a", 0.0592, 0.8005, 0.6374], ["C", "2a", 0.0995, 0.377, 0.7489], ["C", "2a", 0.179, 0.6788, 0.639], ["C", "2a", 0.1892, 0.8138, 0.0058], ["C", "2a", 0.1984, 0.4661, 0.6945], ["C", "2a", 0.2885, 0.4434, 0.0859], ["C", "2a", 0.2947, 0.6942, 0.1085], ["C", "2a", 0.2854, 0.7735, 0.5784], ["C", "2a", 0.2941, 0.6401, 0.4637], ["C", "2a", 0.3775, 0.3364, 0.0145], ["C", "2a", 0.4021, 0.2797, 0.1498], ["C", "2a", 0.4685, 0.8572, 0.7667], ["C", "2a", 0.4859, 0.1607, 0.4142], ["H", "2a", 0.0444, 0.966, 0.5941], ["H", "2a", 0.0963, 0.9333, 0.2084], ["H", "2a", 0.0858, 0.7434, -0.0034], ["H", "2a", 0.1325, 0.3051, 0.3074], ["H", "2a", 0.1164, 0.2121, 0.7924], ["H", "2a", 0.1836, 0.9947, 0.0235], ["H", "2a", 0.1858, 0.3712, 0.0746], ["H", "2a", 0.215, 0.7927, 0.9176], ["H", "2a", 0.2529, 0.4695, 0.4644], ["H", "2a", 0.245, 0.7285, 0.3794], ["H", "2a", 0.2742, 0.7312, 0.1978], ["H", "2a", 0.2659, 0.9526, 0.557], ["H", "2a", 0.2914, 0.3689, 0.6971], ["H", "2a", 0.3393, 0.2023, 0.9497], ["H", "2a", 0.3649, 0.1192, 0.1741], ["H", "2a", 0.3993, 0.7552, 0.1135], ["H", "2a", 0.4552, 0.4453, 0.9921], ["O", "2a", 0.3626, 0.1299, 0.3821], ["O", "2a", 0.3916, 0.0007, 0.7907], ["O", "2a", 0.4398, 0.6188, 0.4703], ["N", "2a", 0.4269, 0.7437, 0.6538]], "relaxed_in": "r²SCAN+rVV10", "starting_structure": "a measured one from the Crystallography Open Database"}, "ground_state": {"method": "r²SCAN+rVV10", "program": "dft", "energy_above_hull_meV_per_atom": 178, "band_gap_eV": 4.44, "magnetic_order": "none"}, "notes_on_the_results": {"notes": ["With 2% less and more volume (steps of 0.02 in ln V), and the shape and atoms relaxed, the pressure changes by +0.23 and −0.20 GPa, which is a bulk modulus of 10.7 GPa. Each 1% of volume changes a by 0.32%, b by 0.26% and c by 0.37%, and the angles too.", "The r²SCAN+rVV10 gap changes by −10 meV when squeezed and by +10 meV when stretched, so dE/d ln V is 0.49 eV and dE/dP is −45.5 meV per GPa.", "The least direct gap changes by −6 meV when squeezed and by +6 meV when stretched, so its dE/d ln V is 0.30 eV and its dE/dP is −27.9 meV per GPa.", "Its elastic constants didn't settle whether the structure is mechanically stable, and these results are for it with its symmetry kept.", "A slope of under 1 eV in the volume is within the method's error, so even its sign is unsure.", "The remaining notes are on the crystal's structure and ground state.", "Its volume ends 5% smaller than in the measured structure from which it began. The calculation leaves out thermal and zero-point expansion."]}, "run_times": {"this_property": ["r²SCAN+rVV10 relaxation in a fixed cell, 9 runs (72 atoms, 72 k-points): from 25 s (2 steps) to 8.1 min (12 steps) on 16 vCPUs, summing to 18 min.", "r²SCAN+rVV10 single point with band energies, 3 runs (72 atoms, 18 k-points, bands at 28 k-points): 12 to 13 s each on 16 vCPUs (AMD EPYC), summing to 38 s.", "Together these used 5.0 vCPU-hours."]}}